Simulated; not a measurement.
{"formula": "TiNiGa", "space_group": "P-62m", "property": "surface energy and work function", "of": {"face": "(1 1 -2 1)", "terminations": ["Ni, with Ga at 0.12 Å beneath it as cut", "2 Ni, with 2 Ti at 0.25 Å beneath it as cut"]}, "method": {"name": "r²SCAN on a slab", "program": "dft", "known_error": "In our r²SCAN tests on four faces of Fe and Ni, work functions were 0.25 to 1.0 eV too low, and Fe's mean surface energy matched measurement; other magnets' are untested."}, "notes": ["The slab was started in the crystal's magnetic order, and no other was tried at the face.", "The surface stress is rough: in our test on one face of a metal, it went from 0.8 to 1.9 N/m with the mesh and the thickness.", "The cut breaks 16.7 Ti–Ga (2.74 to 2.81 Å), 13.0 Ti–Ni (2.60 to 2.66 Å), 9.3 Ni–Ga (2.42 to 2.49 Å), 5.6 Ga–Ga (3.04 Å), 5.6 Ti–Ti (3.04 Å) and 3.7 Ni–Ni (3.04 Å) bonds per nm², for the two new faces together.", "The slab's two sides differ, so its energy and stress are their means, and any pair of numbers is in the order of the terminations.", "The slab is bare and stoichiometric. A learned potential (PET-OMat) chose its cut and starting positions, from which r²SCAN relaxed it, with its middle held. A reconstruction may have been missed, and no other thickness was tried."], "caution": "The crystal's structure or ground state is in some doubt; see the notes after the results.", "values": {"mean_surface_energy_J_per_m2": 1.89, "work_function_eV": [4.54, 4.23], "mean_tensile_surface_stress_averaged_over_directions_N_per_m": 1.7, "outer_atoms_move_out_from_slab_middle_A": [{"Ni": -0.3}, {"Ni": -0.26}]}, "structure": {"cell": {"a": 6.818, "c": 3.04}, "sites": [["Ti", "3f", 0.3897, 0, 0], ["Ni", "1a", 0, 0, 0], ["Ni", "2d", "1/3", "2/3", 0.5], ["Ga", "3g", 0.7242, 0, 0.5]], "relaxed_in": "r²SCAN", "starting_structure": "a measured one from the Crystallography Open Database", "slab": {"atoms": 45, "thickness_A": 11.3, "surface_cell": {"a": 7.47, "b": 7.47, "gamma": 104.6}}}, "ground_state": {"method": "r²SCAN", "program": "dft", "energy_above_hull_meV_per_atom": 0, "magnetic_order": "ferromagnetic", "kind_of_order_is_decided_in_this_method": false}, "notes_on_the_results": {"notes": ["The remaining notes are on the crystal's structure and ground state.", "Learned potentials relaxed some other structures of this formula and put them higher, and DFT didn't calculate them, so one may still be lower.", "The magnetic order is undecided, since the lowest states are too close to rank with confidence. DFT often gives a metal weak moments that the real one lacks, so this one's may not be real."]}, "run_times": {"this_property": ["The learned potential PET-OMat, first guess at the structure, which DFT may not use (9 atoms): 11 s on 4 vCPUs (AMD EPYC).", "The learned potential PET-OMat, screening and relaxations of candidate slabs, 3 runs (at most 96 atoms): from 56 s (1 face) to 2.9 min (10 faces) on 16 vCPUs (AMD EPYC), summing to 5.5 min.", "r²SCAN relaxation in a fixed cell, 5 runs (spin-polarised, cell with vacuum): from 78 s (18 atoms, 72 k-points, 4 steps) to 5.8 min (36 atoms, 48 k-points, 5 steps) on 16 vCPUs (AMD EPYC), summing to 17 min.", "r²SCAN single point, 9 runs (spin-polarised): from 63 s (9 atoms, 1,800 k-points) to 7.1 min (45 atoms, 64 k-points, cell with vacuum) on 16 vCPUs (AMD EPYC), summing to 26 min.", "Together these used 13 vCPU-hours.", "These runs were for 5 cuts of its faces together."]}}